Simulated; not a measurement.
{"series": "Ions by the loss of Me from GaMe₃₋ₙ(NMe2)ₙ, in the gas", "what_changes": "the number of Me ligands that NMe2 replaces, n", "about": "These values are gathered from the members' own records, and the series may have further members that aren't given here. A pair of members is compared in the methods that have both. The methods disagree on it if two put it in opposite orders, each by more than any stated margin, and it's otherwise too close to tell if one is within that margin. Signs are counted likewise. A percentage is null where the mean size is within the margin. Agreement between methods doesn't show that they're right.", "quantities": [{"quantity": "the threshold at 0 K of dissociative attachment, with the electron on what is lost, in eV", "methods_and_checks": ["A threshold is the least energy that an electron has to bring for the parts at rest, with no barrier or resonance calculated, and a negative one means that the step gives out energy. Single points in PySCF, in a triple-zeta basis with diffuse functions (quadruple zeta for CCSD(T)), on ωB97X-D3(BJ) structures, with a shared spin–orbit shift and, unless the value is vertical, zero-point energy. A member may never have been made. Each ion has the lowest form that any start reached. Other isomers weren't searched for, and may lie lower. Thresholds of attachment aren't checked against measurements."], "members": [{"member": "e⁻ + GaMe3 → GaMe2 + CH3⁻", "ωB97M-V": 3.18, "PBE0-D3(BJ)": 3.2, "r²SCAN-D4": 3.11, "B2GP-PLYP-D3(BJ)": 3.22, "CCSD(T)": 3.21}, {"member": "e⁻ + GaMe2(NMe2) → GaMe(NMe2) + CH3⁻", "ωB97M-V": 3.25, "PBE0-D3(BJ)": 3.25, "r²SCAN-D4": 3.15, "B2GP-PLYP-D3(BJ)": 3.27, "CCSD(T)": 3.26}, {"member": "e⁻ + GaMe(NMe2)2 → Ga(NMe2)2 + CH3⁻", "ωB97M-V": 3.26, "PBE0-D3(BJ)": 3.25, "r²SCAN-D4": 3.11, "B2GP-PLYP-D3(BJ)": 3.28}], "agreement": {"margin": 0.05, "all methods": {"on_each_member's_sign": {"agree": 3, "disagree": 0}, "on_each_pair's_order": {"agree": 0, "disagree": 0, "too_close_to_tell": 3}}, "PBE0-D3(BJ) against ωB97M-V": {"on_each_member's_sign": {"agree": 3, "disagree": 0}, "on_each_pair's_order": {"agree": 0, "disagree": 0, "too_close_to_tell": 3}, "mean_difference": 0.00333, "mean_absolute_difference_as_percent_of_the_mean_size": 0.3, "mean_absolute_difference_in_changes_between_members_as_percent_of_their_mean_size": 37.5}, "r²SCAN-D4 against ωB97M-V": {"on_each_member's_sign": {"agree": 3, "disagree": 0}, "on_each_pair's_order": {"agree": 0, "disagree": 0, "too_close_to_tell": 3}, "mean_difference": -0.107, "mean_absolute_difference_as_percent_of_the_mean_size": 3.3, "mean_absolute_difference_in_changes_between_members_as_percent_of_their_mean_size": 100.0}, "B2GP-PLYP-D3(BJ) against ωB97M-V": {"on_each_member's_sign": {"agree": 3, "disagree": 0}, "on_each_pair's_order": {"agree": 1, "disagree": 0, "too_close_to_tell": 2}, "mean_difference": 0.0267, "mean_absolute_difference_as_percent_of_the_mean_size": 0.8, "mean_absolute_difference_in_changes_between_members_as_percent_of_their_mean_size": 25.0}, "CCSD(T) against ωB97M-V": {"on_each_member's_sign": {"agree": 2, "disagree": 0}, "on_each_pair's_order": {"agree": 0, "disagree": 0, "too_close_to_tell": 1}, "mean_difference": 0.02, "mean_absolute_difference_as_percent_of_the_mean_size": 0.6, "mean_absolute_difference_in_changes_between_members_as_percent_of_their_mean_size": 28.6}}}, {"quantity": "the threshold at 0 K of dissociative ionisation, in eV", "methods_and_checks": ["A threshold is the least energy that an electron has to bring for the parts at rest, with no barrier or resonance calculated, and a negative one means that the step gives out energy. Single points in PySCF, in a triple-zeta basis with diffuse functions (quadruple zeta for CCSD(T)), on ωB97X-D3(BJ) structures, with a shared spin–orbit shift and, unless the value is vertical, zero-point energy. A member may never have been made. Each ion has the lowest form that any start reached. Other isomers weren't searched for, and may lie lower. The check that follows covers only the members that are marked as within it. On 16 measured thresholds of dissociative ionisation (of halomethanes, three hydrides and three carbonyls), ωB97M-V is off by a mean of 0.25 eV (2.1%), which passes the limit of 3% that was set beforehand, as do its trends."], "members": [{"member": "e⁻ + GaMe3 → GaMe2⁺ + CH3 + 2 e⁻", "ωB97M-V": 9.12, "PBE0-D3(BJ)": 9.04, "r²SCAN-D4": 8.98, "B2GP-PLYP-D3(BJ)": 9.05, "CCSD(T)": 9.22}, {"member": "e⁻ + GaMe2(NMe2) → GaMe(NMe2)⁺ + CH3 + 2 e⁻", "ωB97M-V": 9.38, "PBE0-D3(BJ)": 9.28, "r²SCAN-D4": 9.22, "B2GP-PLYP-D3(BJ)": 9.27, "CCSD(T)": 9.44}, {"member": "e⁻ + GaMe(NMe2)2 → Ga(NMe2)2⁺ + CH3 + 2 e⁻", "ωB97M-V": 9.51, "PBE0-D3(BJ)": 9.41, "r²SCAN-D4": 9.31, "B2GP-PLYP-D3(BJ)": 9.37}], "agreement": {"margin": 0.05, "all methods": {"on_each_member's_sign": {"agree": 3, "disagree": 0}, "on_each_pair's_order": {"agree": 3, "disagree": 0}}, "PBE0-D3(BJ) against ωB97M-V": {"on_each_member's_sign": {"agree": 3, "disagree": 0}, "on_each_pair's_order": {"agree": 3, "disagree": 0}, "mean_difference": -0.0933, "mean_absolute_difference_as_percent_of_the_mean_size": 1.0, "mean_absolute_difference_in_changes_between_members_as_percent_of_their_mean_size": 5.1}, "r²SCAN-D4 against ωB97M-V": {"on_each_member's_sign": {"agree": 3, "disagree": 0}, "on_each_pair's_order": {"agree": 3, "disagree": 0}, "mean_difference": -0.167, "mean_absolute_difference_as_percent_of_the_mean_size": 1.8, "mean_absolute_difference_in_changes_between_members_as_percent_of_their_mean_size": 15.4}, "B2GP-PLYP-D3(BJ) against ωB97M-V": {"on_each_member's_sign": {"agree": 3, "disagree": 0}, "on_each_pair's_order": {"agree": 3, "disagree": 0}, "mean_difference": -0.107, "mean_absolute_difference_as_percent_of_the_mean_size": 1.1, "mean_absolute_difference_in_changes_between_members_as_percent_of_their_mean_size": 17.9}, "CCSD(T) against ωB97M-V": {"on_each_member's_sign": {"agree": 2, "disagree": 0}, "on_each_pair's_order": {"agree": 1, "disagree": 0}, "mean_difference": 0.08, "mean_absolute_difference_as_percent_of_the_mean_size": 0.9, "mean_absolute_difference_in_changes_between_members_as_percent_of_their_mean_size": 15.4}}}, {"quantity": "the threshold at 0 K of dissociative attachment, with the electron on what remains, in eV", "methods_and_checks": ["A threshold is the least energy that an electron has to bring for the parts at rest, with no barrier or resonance calculated, and a negative one means that the step gives out energy. Single points in PySCF, in a triple-zeta basis with diffuse functions (quadruple zeta for CCSD(T)), on ωB97X-D3(BJ) structures, with a shared spin–orbit shift and, unless the value is vertical, zero-point energy. A member may never have been made. Each ion has the lowest form that any start reached. Other isomers weren't searched for, and may lie lower. Thresholds of attachment aren't checked against measurements."], "members": [{"member": "e⁻ + GaMe3 → GaMe2⁻ + CH3", "ωB97M-V": 2.25, "PBE0-D3(BJ)": 2.24, "r²SCAN-D4": 2.09, "B2GP-PLYP-D3(BJ)": 2.24, "CCSD(T)": 2.22}, {"member": "e⁻ + GaMe2(NMe2) → GaMe(NMe2)⁻ + CH3", "ωB97M-V": 2.02, "PBE0-D3(BJ)": 2.0, "r²SCAN-D4": 1.84, "B2GP-PLYP-D3(BJ)": 2.03, "CCSD(T)": 2.02}, {"member": "e⁻ + GaMe(NMe2)2 → Ga(NMe2)2⁻ + CH3", "ωB97M-V": 1.63, "PBE0-D3(BJ)": 1.62, "r²SCAN-D4": 1.42, "B2GP-PLYP-D3(BJ)": 1.66}], "agreement": {"margin": 0.05, "all methods": {"on_each_member's_sign": {"agree": 3, "disagree": 0}, "on_each_pair's_order": {"agree": 3, "disagree": 0}}, "PBE0-D3(BJ) against ωB97M-V": {"on_each_member's_sign": {"agree": 3, "disagree": 0}, "on_each_pair's_order": {"agree": 3, "disagree": 0}, "mean_difference": -0.0133, "mean_absolute_difference_as_percent_of_the_mean_size": 0.7, "mean_absolute_difference_in_changes_between_members_as_percent_of_their_mean_size": 1.6}, "r²SCAN-D4 against ωB97M-V": {"on_each_member's_sign": {"agree": 3, "disagree": 0}, "on_each_pair's_order": {"agree": 3, "disagree": 0}, "mean_difference": -0.183, "mean_absolute_difference_as_percent_of_the_mean_size": 9.3, "mean_absolute_difference_in_changes_between_members_as_percent_of_their_mean_size": 8.1}, "B2GP-PLYP-D3(BJ) against ωB97M-V": {"on_each_member's_sign": {"agree": 3, "disagree": 0}, "on_each_pair's_order": {"agree": 3, "disagree": 0}, "mean_difference": 0.01, "mean_absolute_difference_as_percent_of_the_mean_size": 0.8, "mean_absolute_difference_in_changes_between_members_as_percent_of_their_mean_size": 6.5}, "CCSD(T) against ωB97M-V": {"on_each_member's_sign": {"agree": 2, "disagree": 0}, "on_each_pair's_order": {"agree": 1, "disagree": 0}, "mean_difference": -0.015, "mean_absolute_difference_as_percent_of_the_mean_size": 0.7, "mean_absolute_difference_in_changes_between_members_as_percent_of_their_mean_size": 13.0}}}]}